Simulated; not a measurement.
{"formula": "C6H15BrN2O4", "space_group": "P2_1", "property": "spin–orbit splittings at the band edges", "method": {"name": "r²SCAN with spin–orbit coupling", "program": "dft", "known_error": "In our tests on 11 semiconductors with no atom heavier than tellurium, r²SCAN's split-off energies were typically 5% under the measured ones (in Carrier and Wei, arXiv:cond-mat/0403409), while its gaps are usually too narrow, and its spin splittings have had only one test against measurement (Sakano et al., arXiv:1205.3005)."}, "notes": ["The bands, and so the gap, were made self-consistent with spin–orbit coupling, with no atom moved.", "Coordinates of k are in the reciprocal axes of the conventional cell.", "The remaining notes are on the crystal's structure and ground state.", "In a crystal of molecules, the gap in r²SCAN+rVV10 was typically 35 to 45% narrower than by G₀W₀ in our tests."], "values": {"r²SCAN_gap_without_the_coupling_eV": 5.45, "r²SCAN_gap_with_the_coupling_eV": 5.44, "valence_top_at": "near k = (0.5, 0, −0.17)", "conduction_bottom_at": "near k = (0, 0.42, 0.5)", "valence_spin_splitting_meV": 6, "valence_spin_splitting_coefficient_α_eV_Å": "under 0.05", "conduction_spin_splitting_meV": 0}, "structure": {"cell": {"a": 9.123, "b": 5.158, "c": 11.088, "beta": 91.1}, "sites": [["C", "2a", 0.1182, 0.0384, 0.3869], ["C", "2a", 0.1166, 0.0037, 0.8859], ["C", "2a", 0.2761, 0.9729, 0.3601], ["C", "2a", 0.2692, 0, 0.9432], ["C", "2a", 0.2974, 0.7023, 0.3086], ["C", "2a", 0.2959, 0.2356, 0.0233], ["H", "2a", 0.0519, 0.0183, 0.305], ["H", "2a", 0.0357, 1.0065, 0.9568], ["H", "2a", 0.0745, 0.9094, 0.4556], ["H", "2a", 0.1005, 0.1751, 0.8293], ["H", "2a", 0.1104, 0.2383, 0.4187], ["H", "2a", 0.0978, 0.8312, 0.8308], ["H", "2a", 0.2208, 0.4651, 0.1764], ["H", "2a", 0.285, 0.826, 0.998], ["H", "2a", 0.3177, 0.1094, 0.2938], ["H", "2a", 0.351, 0.8527, 0.5307], ["H", "2a", 0.3485, 0.174, 0.5138], ["H", "2a", 0.3804, 0.1596, 0.7982], ["H", "2a", 0.3708, 0.8362, 0.7941], ["H", "2a", 0.4794, 0.9984, 0.4478], ["H", "2a", 0.4864, -0.0175, 0.894], ["O", "2a", 0.2062, 0.6542, 0.2212], ["O", "2a", 0.2176, 0.2422, 0.1164], ["O", "2a", 0.3943, 0.5564, 0.3475], ["O", "2a", 0.3883, 0.401, 0.9933], ["N", "2a", 0.37, 0.0016, 0.4702], ["N", "2a", 0.3845, -0.0056, 0.85], ["Br", "2a", 0.2962, 0.5065, 0.6546]], "relaxed_in": "r²SCAN+rVV10", "starting_structure": "a measured one from the Crystallography Open Database"}, "ground_state": {"method": "r²SCAN+rVV10", "program": "dft", "energy_above_hull_meV_per_atom": 99, "magnetic_order": "none"}, "notes_on_the_results": {"notes": ["Without the coupling, neither edge is a threefold level that lies clear of the other bands, so no split-off energy is given.", "Spins at the valence edge: the band's two branches lie 5.7 meV apart. The edge lies 0.094 Å⁻¹ from the zone-boundary point k = (0.5, 0, 0), where time reversal makes them meet, and 1.3 meV higher than the band there. Near that point they have no splitting that is linear in k, or one with a coefficient under 0.05 eV Å. The fit gives about 0.040, which is too small to be resolved here.", "Spins at the conduction edge: the band's two branches lie within 1 meV of each other. The edge lies 0.101 Å⁻¹ from the zone-boundary point k = (0, 0.5, 0.5), where time reversal makes them meet, and 12 meV lower than the band there. That is more than the splitting, so the edge has been moved by something else, and no linear coefficient describes it.", "The remaining notes are on the crystal's structure and ground state.", "Its volume ends 5% smaller than in the measured structure from which it began. The calculation leaves out thermal and zero-point expansion."]}, "run_times": {"this_property": ["r²SCAN single point, 2 runs (56 atoms): 16 s (24 k-points) and 19 s (84 k-points) on 16 vCPUs.", "r²SCAN single point with band energies, 2 runs (56 atoms, 24 k-points): 21 s (bands at 56 k-points) and 22 s (bands at 42 k-points) on 16 vCPUs (AMD EPYC).", "r²SCAN+SOC single point with band energies (56 atoms, 24 k-points, with a search for the band edges over many further k-points): 1.8 min on 16 vCPUs (Intel Xeon).", "Together these used 49 vCPU-minutes."]}}